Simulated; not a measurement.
{"material": "amorphous SiO₂/largely crystalline HfO₂ with an oxide layer of 50% B and 50% Y", "family": "dipole layers between amorphous silica and largely crystalline hafnia", "design": {"dopant": "B", "codopant": "Y", "share": 50}, "added_cations_1e14_per_cm2": {"B": 3.63, "Y": 3.63}, "method": "Learned potentials made this structure. NEP89 quenched the two films, and PET-MAD relaxed them, and then, with every mass set to 25 u, melted the middle of the stack at 5000 K, held it at 3200 K for 4.5 ps, cooled it to 1400 K in 9 ps and then to 100 K, and relaxed it. r²SCAN at 500 eV (PAW, Γ point, dipole correction) then relaxed it for up to 12 steps, towards 0.12 eV/Å. Atoms tagged 0 stayed where the potentials put them, and those tagged 2 moved as one body. The undoped stacks' and crystalline oxides' values were calculated beforehand in the DFT code, with the same PAW files. A threshold shift is the vacuum step of a blank, which is the same stack with a layer of HfO₂, less this stack's.", "check_against_measurements": "This method missed its check: for six elements, differences between mean shifts were 0.32 V off, where 0.25 was allowed and predicting no change gives 0.44. That supports a large change's direction, and not its size. The other quantities are unchecked. No measured shift was compared for B. Measured with Y alone, in other stacks: −0.14 V for 0.1 nm of its oxide, and −0.22 V for 0.7 nm (Zheng et al., IEEE Transactions on Electron Devices, 2022).", "limits": "There is no silicon channel, gate metal or fixed charge, and the layer was put at the interface by hand. The potentials have no explicit long-range electrostatics. PET-MAD's energies favour large dipoles more than r²SCAN's do, so it probably exaggerates differences between layers. The slab's free faces can set its gap. The melt's height is fixed by an assumed volume for each oxide, which the added thickness mostly repeats.", "note": "This is one small glass. Its step scatters from glass to glass by 0.6 to 1.2 V, depending on the layer, so only the mean of many is a prediction. A state's shares are as the DFT code divides it among the atoms, and another division would give other shares.", "zero_of_the_shifts": "The blank only adds HfO₂ to HfO₂, which should shift nothing, yet its vacuum step lies 0.26 ± 0.05 V from that of the stack with no layer, for an unknown cause. So the zero of these shifts is unsure by about that much, and those from the blank were mostly more negative than the measured ones. This layer's mean shift is negative from the blank and positive from the stack with no layer, so the calculation doesn't show which way it moves a threshold.", "threshold_shift_of_all_cells_V": {"mean": -0.194, "standard_error": 0.08, "cells": 128, "mean_from_the_stack_with_no_layer": 0.071}, "r2SCAN": {"vacuum_step_hafnia_less_silica_eV": -1.24, "slab_gap_eV": 4.321, "highest_filled_state_shares": {"O": 0.95, "Si": 0.03, "Hf": 0.0, "B": 0.0, "Y": 0.01}, "lowest_empty_state_shares": {"O": 0.39, "Si": 0.0, "Hf": 0.61, "B": 0.0, "Y": 0.0}, "threshold_shift_V": 0.472, "largest_force_left_eV_per_angstrom": 0.564, "dopants": {"B": {"effective_coordination_number": 2.99, "oxygen_bond_angstrom": 1.372, "share_of_its_oxygens_on_Si": 0.25, "share_of_its_oxygens_on_Hf": 0.58}, "Y": {"effective_coordination_number": 5.66, "oxygen_bond_angstrom": 2.293, "share_of_its_oxygens_on_Si": 0.3, "share_of_its_oxygens_on_Hf": 0.7}}, "Si_O_Si_bridges": 44, "oxygens_on_one_Si": 8, "O_O_bonds": 0}, "structure_from_the_learned_potentials": {"cell_angstrom": [10.5, 10.5, 29.0], "elements": "O Si Si O O Si Si O O Si O O O O O O Si Si O O O O O Si O O O O O Si O O Si Si Si O O O O O Si O Si O O Si O Si O O O O O O Si Si Si O Si O Si O O O O O Si Si Si O O O O O Hf O O O O O Hf O Hf O Hf O O O O Hf O O O O O Hf O Hf Hf O Hf O O Hf Hf O O O O Hf O O Hf O O Hf Hf O Hf Hf O Hf Hf O O O Hf O O O O Hf O Hf O O Hf Hf O O O O O O B Y O O O O O O Y O O B O B Y O O B Y O", "tags": "10001001011011011111001100001111101001110010110010011001110010110010011122221221212122121122222112222121121211221221121211111121211221122211111111111111111111111111", "positions_angstrom": [[1.027, 3.801, 10.63], [0.858, 0.258, 6.655], [0.683, 7.931, 6.307], [0.767, 7.976, 7.937], [7.749, 1.713, 13.258], [5.648, 7.048, 6.561], [1.409, 3.101, 6.72], [5.722, 6.328, 14.745], [6.904, 7.275, 5.509], [2.03, 1.505, 12.119], [0.078, 8.907, 12.141], [8.52, 2.298, 8.182], [5.376, 2.639, 12.781], [5.762, 0.134, 12.07], [2.857, 6.079, 8.026], [2.281, 10.435, 12.391], [2.643, 6.395, 12.17], [6.471, 1.653, 12.201], [8.427, 7.785, 10.889], [1.918, 8.912, 10.244], [10.346, 3.455, 6.462], [1.143, 9.414, 5.773], [0.383, 1.584, 11.848], [9.336, 9.09, 11.115], [4.306, 6.373, 5.905], [8.108, 4.556, 6.961], [7.948, 8.412, 7.594], [8.141, 2.042, 5.709], [8.092, 9.993, 11.595], [7.821, 2.736, 9.629], [9.807, 5.908, 11.681], [2.389, 6.286, 10.583], [5.526, 6.527, 11.411], [8.178, 8.204, 5.973], [6.56, 9.512, 11.226], [1.36, 10.481, 8.178], [1.685, 6.778, 5.779], [2.682, 1.83, 10.628], [6.366, 9.42, 9.612], [2.585, 7.971, 12.624], [8.206, 0.493, 6.263], [6.148, 6.028, 7.71], [7.68, 2.174, 14.851], [6.993, 0.261, 7.358], [4.269, 6.079, 12.405], [1.669, 9.084, 11.844], [1.627, 2.932, 8.307], [8.802, 3.104, 6.786], [9.958, 9.53, 9.693], [5.395, 8.51, 7.291], [6.852, 3.969, 9.212], [9.023, 3.203, 10.609], [4.876, 6.404, 9.928], [9.749, 0.4, 6.777], [2.838, 5.842, 6.432], [2.242, 3.131, 9.784], [8.439, 6.193, 10.862], [6.97, 5.777, 11.508], [6.639, 9.308, 8.026], [1.596, 1.596, 6.087], [10.347, 3.059, 11.497], [2.412, 4.269, 6.147], [5.818, 8.117, 11.846], [6.933, 1.805, 10.603], [9.667, 7.594, 5.783], [8.064, 9.692, 5.268], [3.446, 5.735, 9.486], [0.899, 9.18, 9.028], [7.376, 5.182, 8.278], [8.468, 5.872, 9.269], [10.26, 3.946, 12.858], [3.514, 4.13, 9.65], [4.507, 6.569, 21.921], [4.177, 8.318, 23.732], [3.028, 10.069, 23.306], [6.986, 4.819, 23.685], [0.683, 4.873, 19.975], [9.43, 8.322, 23.729], [7.028, 10.072, 21.726], [5.905, 10.386, 17.856], [0.365, 1.319, 22.199], [9.964, 5.323, 16.192], [5.621, 4.818, 22.207], [3.534, 0.914, 16.577], [3.031, 3.069, 23.303], [1.734, 4.824, 23.682], [4.046, 0.01, 14.487], [7.034, 6.563, 21.724], [3.441, 6.485, 15.046], [7.089, 9.996, 19.556], [4.504, 3.069, 21.913], [4.503, 10.072, 21.921], [9.756, 6.573, 21.916], [1.732, 1.319, 23.672], [9.429, 4.824, 23.732], [1.854, 10.011, 19.64], [6.102, 4.823, 20.037], [8.284, 6.569, 23.309], [5.619, 1.321, 22.21], [9.427, 1.315, 23.727], [8.283, 3.07, 23.314], [8.65, 3.635, 18.498], [1.779, 3.073, 21.719], [2.001, 3.058, 19.56], [4.63, 4.772, 18.239], [7.035, 3.07, 21.728], [0.737, 3.132, 17.967], [9.755, 3.073, 21.924], [5.805, 1.276, 20.076], [7.132, 10.297, 16.245], [9.749, 10.069, 21.911], [6.988, 8.319, 23.678], [10.16, 4.878, 18.127], [1.779, 10.066, 21.719], [1.783, 6.569, 21.719], [7.181, 2.912, 19.622], [4.572, 1.445, 18.26], [4.174, 1.324, 23.732], [7.024, 6.716, 19.579], [3.031, 6.568, 23.307], [8.28, 1.181, 19.471], [2.282, 7.344, 16.444], [2.207, 6.606, 19.622], [6.477, 8.996, 15.058], [0.622, 1.385, 20.036], [3.282, 6.241, 17.796], [0.37, 4.823, 22.205], [3.298, 4.855, 19.88], [1.736, 8.321, 23.676], [8.67, 1.23, 15.841], [0.546, 8.305, 20.144], [8.282, 10.068, 23.308], [6.985, 1.323, 23.687], [9.779, 8.274, 18.551], [6.156, 6.142, 17.836], [4.176, 4.815, 23.726], [0.369, 8.323, 22.201], [5.617, 8.32, 22.207], [1.41, 5.65, 12.884], [5.909, 3.009, 18.091], [8.392, 9.614, 17.737], [8.359, 8.408, 19.954], [5.861, 8.307, 20.036], [0.563, 9.914, 18.075], [9.961, 6.595, 15.572], [7.415, 5.614, 15.981], [3.237, 9.044, 16.112], [0.841, 6.839, 18.041], [4.632, 4.531, 15.926], [3.41, 3.126, 18.073], [7.748, 3.722, 15.105], [3.005, 8.428, 19.412], [4.273, 2.37, 14.579], [3.105, 1.119, 19.568], [8.771, 7.141, 15.302], [4.608, 5.722, 15.241], [0.645, 7.266, 15.388], [3.574, 10.336, 15.732], [9.875, 1.367, 18.0], [8.764, 6.42, 18.474], [6.255, 1.505, 15.424], [0.164, 5.198, 12.497], [4.747, 8.373, 14.097], [2.528, 2.386, 13.328]]}, "structure_after_r2SCAN": {"cell_angstrom": [10.5, 10.5, 29.0], "elements": "O Si Si O O Si Si O O Si O O O O O O Si Si O O O O O Si O O O O O Si O O Si Si Si O O O O O Si O Si O O Si O Si O O O O O O Si Si Si O Si O Si O O O O O Si Si Si O O O O O Hf O O O O O Hf O Hf O Hf O O O O Hf O O O O O Hf O Hf Hf O Hf O O Hf Hf O O O O Hf O O Hf O O Hf Hf O Hf Hf O Hf Hf O O O Hf O O O O Hf O Hf O O Hf Hf O O O O O O B Y O O O O O O Y O O B O B Y O O B Y O", "tags": "10001001011011011111001100001111101001110010110010011001110010110010011122221221212122121122222112222121121211221221121211111121211221122211111111111111111111111111", "positions_angstrom": [[0.98, 3.78, 10.619], [0.858, 0.258, 6.655], [0.683, 7.931, 6.307], [0.767, 7.976, 7.937], [7.618, 2.011, 13.081], [5.648, 7.048, 6.561], [1.409, 3.101, 6.72], [5.714, 6.657, 14.51], [6.904, 7.275, 5.509], [1.963, 1.501, 12.073], [0.039, 8.912, 12.134], [8.52, 2.298, 8.182], [5.222, 2.777, 12.469], [5.725, 0.175, 12.023], [2.857, 6.079, 8.026], [2.234, 10.443, 12.426], [2.587, 6.403, 12.147], [6.347, 1.749, 12.051], [8.394, 7.794, 10.89], [1.91, 8.948, 10.25], [10.346, 3.455, 6.462], [1.143, 9.414, 5.773], [0.316, 1.545, 11.796], [9.304, 9.1, 11.1], [4.306, 6.373, 5.905], [8.108, 4.556, 6.961], [7.948, 8.412, 7.594], [8.141, 2.042, 5.709], [8.071, 10.009, 11.602], [7.804, 2.727, 9.604], [9.733, 5.906, 11.743], [2.314, 6.295, 10.56], [5.467, 6.542, 11.425], [8.178, 8.204, 5.973], [6.541, 9.539, 11.208], [1.36, 10.481, 8.178], [1.685, 6.778, 5.779], [2.624, 1.784, 10.584], [6.367, 9.428, 9.602], [2.558, 7.984, 12.57], [8.206, 0.493, 6.263], [6.148, 6.028, 7.71], [7.558, 2.622, 14.628], [6.993, 0.261, 7.358], [4.193, 6.029, 12.37], [1.625, 9.1, 11.841], [1.627, 2.932, 8.307], [8.802, 3.104, 6.786], [9.944, 9.519, 9.681], [5.395, 8.51, 7.291], [6.852, 3.969, 9.212], [8.967, 3.197, 10.62], [4.828, 6.425, 9.933], [9.749, 0.4, 6.777], [2.838, 5.842, 6.432], [2.215, 3.126, 9.787], [8.394, 6.201, 10.879], [6.917, 5.807, 11.513], [6.639, 9.308, 8.026], [1.596, 1.596, 6.087], [10.3, 3.038, 11.486], [2.412, 4.269, 6.147], [5.759, 8.154, 11.805], [6.878, 1.753, 10.479], [9.667, 7.594, 5.783], [8.064, 9.692, 5.268], [3.406, 5.737, 9.5], [0.899, 9.18, 9.028], [7.376, 5.182, 8.278], [8.452, 5.872, 9.287], [10.231, 3.917, 12.851], [3.481, 4.135, 9.689], [4.259, 6.861, 21.549], [3.929, 8.61, 23.36], [2.78, 10.361, 22.934], [6.738, 5.111, 23.314], [0.448, 5.163, 19.608], [9.182, 8.614, 23.357], [6.78, 10.364, 21.354], [5.653, 10.692, 17.47], [0.116, 1.611, 21.828], [9.767, 5.742, 15.82], [5.373, 5.11, 21.836], [3.346, 1.369, 16.183], [2.783, 3.36, 22.932], [1.485, 5.116, 23.31], [4.184, 0.43, 14.231], [6.786, 6.855, 21.352], [3.484, 7.004, 14.969], [6.835, 10.319, 19.182], [4.256, 3.361, 21.541], [4.255, 10.364, 21.55], [9.508, 6.864, 21.544], [1.484, 1.611, 23.3], [9.181, 5.116, 23.36], [1.533, 10.269, 19.23], [5.856, 5.118, 19.672], [8.036, 6.861, 22.937], [5.371, 1.613, 21.839], [9.179, 1.607, 23.356], [8.035, 3.362, 22.942], [8.444, 3.86, 18.092], [1.531, 3.365, 21.348], [1.782, 3.315, 19.204], [4.426, 5.049, 17.928], [6.786, 3.361, 21.356], [0.537, 3.408, 17.611], [9.507, 3.365, 21.552], [5.543, 1.585, 19.713], [6.958, 10.713, 15.91], [9.501, 10.361, 21.539], [6.74, 8.611, 23.306], [9.959, 5.121, 17.778], [1.531, 10.358, 21.347], [1.535, 6.86, 21.348], [6.959, 3.214, 19.263], [4.346, 1.75, 17.92], [3.925, 1.615, 23.36], [6.783, 7.029, 19.243], [2.783, 6.86, 22.935], [8.035, 1.504, 19.233], [2.24, 7.851, 16.352], [1.911, 6.839, 19.266], [6.539, 9.262, 14.779], [0.377, 1.654, 19.667], [3.036, 6.438, 17.504], [0.122, 5.115, 21.833], [3.047, 5.124, 19.58], [1.488, 8.613, 23.304], [8.529, 1.668, 15.592], [0.301, 8.575, 19.749], [8.034, 10.36, 22.936], [6.737, 1.615, 23.315], [9.477, 8.556, 18.016], [5.942, 6.484, 17.482], [3.928, 5.107, 23.355], [0.12, 8.614, 21.829], [5.369, 8.612, 21.836], [1.371, 5.646, 12.878], [5.696, 3.297, 17.743], [8.168, 10.134, 17.447], [8.081, 8.699, 19.463], [5.59, 8.626, 19.685], [0.294, 10.187, 17.664], [10.04, 7.096, 15.606], [7.383, 6.096, 15.801], [3.138, 9.506, 15.718], [0.588, 7.068, 17.686], [4.49, 4.889, 15.64], [3.2, 3.432, 17.758], [7.612, 4.182, 14.847], [2.608, 8.702, 18.567], [4.178, 2.815, 14.33], [2.835, 1.356, 19.161], [9.002, 7.915, 15.983], [4.566, 6.124, 15.044], [0.712, 7.574, 15.124], [3.516, 10.781, 15.38], [9.59, 1.664, 17.679], [8.534, 6.561, 18.277], [6.128, 1.977, 15.193], [0.119, 5.182, 12.519], [4.68, 8.772, 13.91], [2.395, 2.5, 13.206]]}, "run_times": ["melt and quench of 2 cells with the learned potential PET-MAD, 64 runs (164 atoms): 2,114 to 5,485 s each on 4 vCPUs (AMD EPYC, Intel Xeon).", "r²SCAN relaxation, 128 runs (164 atoms): 118 to 1,173 s each on 16 vCPUs (AMD EPYC, Intel Xeon).", "HSE06 single point, 4 runs (164 atoms): 602 to 1,145 s each on 16 vCPUs (Intel Xeon)."]}